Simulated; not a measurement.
{"formula": "Sr2Ru2O7", "space_group": "Fd-3m", "property": "phonon spectrum", "method": {"name": "harmonic phonons by finite displacements in r²SCAN", "program": "Our DFT code for the forces and phonopy 4.13 for the interpolation, with our own scripts for the force constants and sums", "known_error": "In our tests of r²SCAN, 11 of 136 crystals with a measured structure had an imaginary mode, and in 7 crystals whose lowest mode was at 20i to 73i cm⁻¹, VASP's lay within 9 cm⁻¹ of it."}, "notes": ["The force constants are from frozen waves at 5 distinct wavevectors, on a superlattice that is at least 14 Å across.", "Its magnetic state has less symmetry than its space group, as has any distortion that comes with it, which can split modes, and where it makes two kinds of one named point, the softer is listed.", "The electrons are smeared by 0.15 eV, which weakens any anomaly that comes from the Fermi surface.", "The zone's boundary is listed only where a wave doubles the cell.", "The forces are those of its calculated ferrimagnetic order at 0 K.", "The k-points can move a metal's low modes far: in our tests a denser mesh raised one by half in one metal, and made a large imaginary one real in another.", "The spectrum is that of this magnetic state, and weak moments that the real metal lacks could hide an instability.", "The dispersion's lines are in the reciprocal axes of the conventional cell, and run from Γ up to the wave that doubles the primitive cell. A point with * is interpolated, which is least sure for the lowest branches, and can make a real mode imaginary. The moments make some equivalent directions unlike. Each line is only one of those, and its indices don't say which.", "A negative frequency is an imaginary one.", "The remaining notes are on the crystal's structure and ground state.", "Without a U, r²SCAN can turn an insulating oxide or halide with moments into a metal.", "r²SCAN can give a metal moments that are too large, or that the real one lacks, and can choose the wrong order."], "caution": "Some of these results are doubtful; see the notes after them.", "values": {"has_imaginary_modes": true, "most_imaginary_frequency_cm-1": -226, "most_imaginary_at": "Γ", "highest_frequency_cm-1": 701, "optical_frequencies_at_gamma_cm-1": [-226, 69, 73, 74, 92, 93, 99, 101, 106, 121, 122, 129, 132, 134, 153, 212, 220, 224, 225, 238, 240, 240, 245, 269, 271, 272, 279, 279, 280, 297, 298, 312, 313, 316, 324, 343, 346, 366, 379, 380, 380, 412, 421, 424, 426, 430, 431, 448, 451, 452, 454, 471, 480, 482, 486, 488, 502, 538, 539, 570, 693, 694, 694], "frequencies_at_zone_boundary_cm-1": {"L": [-185, 73, 75, 76, 77, 80, 101, 104, 108, 113, 120, 120, 124, 130, 164, 169, 187, 188, 190, 196, 226, 229, 234, 239, 240, 242, 251, 270, 275, 275, 280, 284, 290, 299, 301, 311, 344, 348, 371, 373, 380, 391, 397, 400, 401, 408, 423, 431, 435, 435, 438, 441, 444, 467, 482, 483, 492, 509, 520, 526, 534, 551, 561, 668, 695, 695], "X": [-63, 86, 86, 87, 87, 89, 89, 95, 112, 114, 122, 123, 126, 177, 182, 190, 191, 196, 197, 207, 208, 208, 210, 236, 237, 251, 252, 252, 253, 281, 282, 285, 285, 286, 287, 335, 335, 346, 359, 370, 373, 373, 389, 410, 416, 420, 421, 430, 439, 443, 448, 455, 458, 466, 477, 490, 514, 515, 525, 525, 540, 541, 609, 610, 698, 698]}, "dispersion_cm-1": {"(ζ, 0, 0)": {"ζ = 0": [-226, 0, 0, 0, 69, 73, 74, 92, 93, 99, 101, 106, 121, 122, 129, 132, 134, 153, 212, 220, 224, 225, 238, 240, 240, 245, 269, 271, 272, 279, 279, 280, 297, 298, 312, 313, 316, 324, 343, 347, 366, 379, 380, 380, 412, 421, 424, 426, 430, 431, 448, 451, 452, 454, 471, 480, 482, 486, 488, 502, 538, 539, 570, 693, 694, 694], "ζ = 1/2*": [-162, 58, 61, 75, 82, 85, 95, 96, 98, 98, 112, 115, 118, 136, 147, 148, 151, 171, 209, 216, 218, 218, 241, 241, 244, 259, 260, 262, 269, 269, 279, 280, 288, 300, 311, 314, 325, 330, 344, 354, 377, 381, 385, 402, 418, 425, 426, 434, 434, 443, 443, 447, 450, 454, 474, 486, 499, 500, 501, 512, 534, 534, 565, 680, 696, 696], "ζ = 1": [-63, 86, 86, 87, 87, 89, 89, 95, 112, 114, 122, 123, 126, 177, 182, 190, 191, 196, 197, 207, 208, 208, 210, 236, 237, 251, 252, 252, 253, 281, 282, 285, 285, 286, 287, 335, 335, 346, 359, 370, 373, 373, 389, 410, 416, 420, 421, 430, 439, 443, 448, 455, 458, 466, 477, 490, 514, 515, 525, 525, 540, 541, 609, 610, 698, 698]}, "(ζ, ζ, 0)": {"ζ = 0": [-226, 0, 0, 0, 69, 73, 74, 92, 93, 99, 101, 106, 121, 122, 129, 132, 134, 153, 212, 220, 224, 225, 238, 240, 240, 245, 269, 271, 272, 279, 279, 280, 297, 298, 312, 313, 316, 324, 343, 347, 366, 379, 380, 380, 412, 421, 424, 426, 430, 431, 448, 451, 452, 454, 471, 480, 482, 486, 488, 502, 538, 539, 570, 693, 694, 694], "ζ = 1/2*": [50, 71, 78, 83, 89, 93, 97, 102, 109, 117, 127, 137, 139, 148, 151, 156, 170, 188, 193, 211, 224, 227, 233, 237, 241, 251, 260, 262, 270, 274, 284, 285, 293, 303, 311, 315, 326, 335, 351, 358, 383, 387, 392, 402, 405, 420, 426, 429, 431, 438, 442, 450, 453, 461, 473, 482, 493, 503, 518, 527, 529, 554, 561, 667, 695, 699], "ζ = 1": [83, 83, 85, 85, 94, 94, 106, 106, 117, 117, 122, 122, 174, 174, 188, 188, 191, 191, 205, 205, 210, 210, 234, 234, 259, 259, 264, 264, 282, 282, 289, 289, 294, 294, 301, 301, 361, 361, 376, 376, 386, 386, 392, 392, 406, 406, 423, 423, 431, 431, 444, 444, 457, 457, 470, 470, 509, 509, 513, 513, 552, 552, 622, 622, 698, 698]}, "(ζ, ζ, ζ)": {"ζ = 0": [-226, 0, 0, 0, 69, 73, 74, 92, 93, 99, 101, 106, 121, 122, 129, 132, 134, 153, 212, 220, 224, 225, 238, 240, 240, 245, 269, 271, 272, 279, 279, 280, 297, 298, 312, 313, 316, 324, 343, 347, 366, 379, 380, 380, 412, 421, 424, 426, 430, 431, 448, 451, 452, 454, 471, 480, 482, 486, 488, 502, 538, 539, 570, 693, 694, 694], "ζ = 1/4*": [-206, 47, 47, 74, 80, 81, 91, 97, 101, 104, 108, 118, 128, 133, 133, 141, 149, 161, 212, 213, 226, 233, 234, 241, 241, 249, 266, 273, 275, 276, 279, 280, 292, 296, 311, 316, 328, 333, 342, 367, 378, 384, 386, 390, 415, 418, 418, 425, 432, 434, 446, 450, 450, 467, 475, 481, 489, 491, 498, 509, 533, 538, 567, 688, 695, 695], "ζ = 1/2": [-185, 73, 75, 76, 77, 80, 101, 104, 108, 113, 120, 120, 124, 130, 164, 169, 187, 188, 190, 196, 226, 229, 234, 239, 240, 242, 251, 270, 275, 275, 280, 284, 290, 299, 301, 311, 344, 348, 371, 373, 380, 391, 397, 400, 401, 408, 423, 431, 435, 435, 438, 441, 444, 467, 482, 483, 492, 509, 520, 526, 534, 551, 561, 668, 695, 695]}}, "density_of_states": {"bin_width_cm-1": 40, "percent_of_modes": [0, 3, 12, 6, 6, 8, 9, 9, 5, 7, 9, 8, 5, 5, 1, 0, 1, 3], "percent_imaginary": 0.7}, "mean_frequency_cm-1": null, "zero_point_energy_meV_per_atom": null, "vibrational_entropy_J_per_K_mol_atoms": null, "isochoric_heat_capacity_J_per_K_mol_atoms": null}, "structure": {"origin_choice": 2, "cell": {"a": 10.439}, "sites": [["Sr", "16c", 0, 0, 0], ["Ru", "16d", 0.5, 0.5, 0.5], ["O", "8a", 0.125, 0.125, 0.125], ["O", "48f", 0.4354, 0.125, 0.125]], "relaxed_in": "r²SCAN", "starting_structure": "a calculated one from the Alexandria database"}, "ground_state": {"method": "r²SCAN", "program": "our DFT code", "energy_above_hull_meV_per_atom": 81, "magnetic_order": "ferrimagnetic"}, "notes_on_the_results": {"notes": ["The imaginary modes weren't calculated again with more k-points, although too few can make one where the bands are steep.", "There are imaginary modes at 3 of the 5 wavevectors that were calculated. The lowest calculated mode is 226i cm⁻¹ at Γ. It has 100% of its kinetic energy on O. O moves furthest. So in r²SCAN the crystal would distort at 0 K, but that functional can invent such a mode in a magnetic metal. In our test it gave a stable ferromagnet (hcp Co) a mode of about 250i cm⁻¹ in two codes, where PBEsol has a real one at 266 cm⁻¹.", "The sums over the modes don't count as values, since they need every mode to be real. With every imaginary mode, which is 0.7% of all, taken as a real one of the same size, the sums over the zone give a mean frequency of 316 cm⁻¹, a zero-point energy of 58.7 meV per atom, and at 298 K an entropy of 21.3 and a heat capacity of 20.1 J/(K·mol of atoms).", "It's calculated as a metal, without LO–TO splitting, so if the real crystal has a gap, the top of each band of modes may be too low.", "The remaining notes are on the crystal's structure and ground state.", "In its magnetic order, a distortion strains the crystal by up to 0.3% and shifts atoms by up to 0.03 Å, which is averaged out in the structure that is given.", "The ground state leaves out spin–orbit coupling, which is strong on Ru, and can change or remove the moments, and with them the order and any gap."]}, "run_times": {"this_property": ["Our DFT code, r²SCAN single point, 96 runs (spin-polarised): from 21 s (22 atoms, 128 k-points) to 4.8 min (44 atoms, 64 k-points) on 16 vCPUs, summing to 2.6 h.", "phonopy, phonon spectrum and thermal properties from given force constants (22 atoms): 2 s on 4 vCPUs (AMD EPYC).", "phonopy, phonon density of states from given force constants (22 atoms): 2 s on 4 vCPUs (AMD EPYC).", "phonopy, phonon dispersion from given force constants (22 atoms): 1 s on 4 vCPUs (AMD EPYC).", "Together these used 42 vCPU-hours."]}}